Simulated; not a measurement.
{"formula": "RbCuTiSe2S", "space_group": "Cmcm", "property": "plasma frequency and Fermi velocity", "method": {"name": "r²SCAN", "program": "The DFT code and BoltzTraP2 26.3.1", "known_error": "In our tests on 28 metals, its plasma frequencies missed the measured ones by 13% in the median and were mostly too high, most of all in the magnets Fe and FeSn, at 1.7 and 2.6 times the measured."}, "notes": ["BoltzTraP2 interpolated the bands from 2568 irreducible k-points. The sums over the Fermi surface are at 300 K, without spin–orbit coupling. The plasma frequency is Drude's, unscreened. All electrons are taken to have one mean free path λ, which isn't calculated. Correlations that make electrons heavier are left out.", "The remaining notes are on the crystal's structure and ground state.", "r²SCAN puts Cu's and Ag's filled d levels too high, so such a compound's gap is typically 0.6 to 1.1 eV too narrow, and can close."], "caution": "Some of these results are doubtful; see the notes after them.", "values": {"plasma_frequency_eV": 0.67, "rms_fermi_velocity_1e5_m_per_s": 2.18, "resistivity_times_mean_free_path_1e-16_ohm_m2": 272, "lowest_plasma_frequency_eV": 0.14, "highest_plasma_frequency_eV": 1.08, "resistivity_times_mean_free_path_along_best_axis_1e-16_ohm_m2": 108, "resistivity_times_mean_free_path_along_worst_axis_1e-16_ohm_m2": null}, "structure": {"cell": {"a": 3.721, "b": 15.138, "c": 9.705}, "sites": [["Rb", "4c", 0, 0.2603, 0.25], ["Cu", "4c", 0, 0.5328, 0.25], ["Ti", "4a", 0, 0, 0], ["Se", "8f", 0, 0.3836, 0.5442], ["S", "4c", 0, 0.9467, 0.25]], "relaxed_in": "r²SCAN", "starting_structure": "a calculated one from the Open Quantum Materials Database"}, "ground_state": {"method": "r²SCAN", "program": "dft", "energy_above_hull_meV_per_atom": 36, "magnetic_order": "none"}, "notes_on_the_results": {"notes": ["The plasma frequency is 1.08 eV along a, 0.42 along c and 0.14 along b, with a root mean square of 0.67. On their own k-mesh, these sums have 0.083 states per eV and atom at the Fermi level.", "The resistivity times λ is 108 × 10⁻¹⁶ Ω m² along a, 727 along c and 2500 along b, with a harmonic mean of 272. A product of over 999 isn't given as a value, since it is only rough, and the k-mesh's noise can make it far too low.", "A plasma frequency under 0.2 eV may be mostly the k-mesh's noise.", "In this method it has few carriers, whose number rests on a slight overlap of the bands, so these figures are only rough."]}, "run_times": {"this_property": ["r²SCAN single point with band energies, 10 runs (12 atoms, 180 k-points): from 7 s (bands at 64 k-points) to 60 s (bands at 1,284 k-points) on 16 vCPUs, summing to 5.7 min.", "BoltzTraP2, band interpolation and Boltzmann transport, 5 runs (12 atoms, 5 bands): from 2 s (372 irreducible k-points) to 48 s (2,568 irreducible k-points) on 4 vCPUs, summing to 65 s.", "Together these used 96 vCPU-minutes."]}}